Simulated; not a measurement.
{"formula": "Sn2SeCl2", "space_group": "R-3m", "property": "effective masses", "method": {"name": "r²SCAN+rVV10 without spin–orbit coupling or phonons, as the bare bands' conductivity masses, averaged over each edge's carriers at 300 K", "program": "The DFT code and BoltzTraP2 26.3.1", "known_error": "In our tests against HSE06 with spin–orbit coupling, r²SCAN's mean masses were 8% off for the electrons of 12 semiconductors and 13% off for the holes of nine, which were mostly too light."}, "notes": ["A carrier's mass is the harmonic mean over directions.", "The distance to the next band is the least at one k-point, among the states within 0.1 eV of the edge.", "Spin–orbit coupling on its heavy atoms can change the masses markedly.", "The remaining notes are on the crystal's structure and ground state.", "The gap in r²SCAN+rVV10 is typically 20 to 30% too narrow, by our tests."], "values": {"electron_mass_mₑ": 0.33, "electron_masses_by_direction_mₑ": {"in the ab plane": 0.24, "along c": 1.5}, "electron_density_of_states_mass_mₑ": 0.41, "effective_density_of_conduction_states_at_300_K_per_cm3": 6.6e+18, "conduction_bottom_at": "Γ", "distance_to_the_next_conduction_band_eV": 1.26, "hole_mass_mₑ": 0.67, "hole_masses_by_direction_mₑ": {"in the ab plane": 0.61, "along c": 0.85}, "hole_density_of_states_mass_mₑ": 0.65, "effective_density_of_valence_states_at_300_K_per_cm3": 1.3e+19, "valence_top_at": "Γ", "distance_to_the_next_valence_band_eV": 1.46}, "structure": {"cell": {"a": 4.228, "c": 27.593}, "sites": [["Sn", "6c", 0, 0, 0.3973], ["Se", "3a", 0, 0, 0], ["Cl", "6c", 0, 0, 0.2158]], "relaxed_in": "r²SCAN+rVV10", "starting_structure": "a calculated one from the Alexandria database"}, "ground_state": {"method": "r²SCAN+rVV10", "program": "dft", "energy_above_hull_meV_per_atom": 97, "magnetic_order": "none"}, "run_times": {"this_property": ["r²SCAN+rVV10 single point with band energies, 4 runs (5 atoms, 100 k-points): from 8 s (bands at 39 k-points) to 19 s (bands at 183 k-points) on 4 vCPUs (Intel Xeon), summing to 49 s.", "r²SCAN+rVV10 single point with band energies, 2 runs (5 atoms, 100 k-points, bands at 320 k-points): 5 to 9 s each on 16 vCPUs.", "BoltzTraP2, band interpolation and Boltzmann transport (5 atoms, 2 bands, 325 irreducible k-points): 15 s on 4 vCPUs (AMD EPYC).", "Together these used 8.0 vCPU-minutes."]}}